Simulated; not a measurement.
{"formula": "AgCd2GaS4", "space_group": "Pmn2_1", "property": "elastic stiffness", "method": {"name": "r²SCAN, from the stresses under strains of about 1% with the atoms relaxed, at 0 K", "program": "dft", "known_error": "In our tests of r²SCAN on semiconductors and insulators without moments, the bulk modulus was typically 6% from the measured one (167 crystals), and the shear modulus 4%, mostly too high (57)."}, "notes": ["The constants are the independent ones, in Voigt's notation, with x along a and y in the plane of a and b.", "The first three moduli are a polycrystal's, as Hill's means of Reuss's and Voigt's bounds, and they give the sound speeds and the Debye temperature. The hydrostatic bulk modulus is a single crystal's, in the limit of zero pressure. The minimum conductivity is Cahill's estimate of what vibrations alone would carry in the same solid fully disordered, at high temperature, and isn't the crystal's.", "An elastically stable crystal can still have unstable vibrations.", "The remaining notes are on the crystal's structure and ground state.", "r²SCAN puts Cu's and Ag's filled d levels too high, so such a compound's gap is typically 0.6 to 1.1 eV too narrow, and can close."], "structure": {"cell": {"a": 8.179, "b": 6.925, "c": 6.632}, "sites": [["Ag", "2a", 0, 0.1595, 0], ["Cd", "4b", 0.2471, 0.324, 0.496], ["Ga", "2a", 0, 0.8227, 0.4998], ["S", "2a", 0, 0.1338, 0.6144], ["S", "2a", 0, 0.8198, 0.1556], ["S", "4b", 0.2325, 0.675, 0.6125]], "relaxed_in": "r²SCAN", "starting_structure": "a measured one from the Crystallography Open Database"}, "values": {"bulk_modulus_GPa": 62.7, "shear_modulus_GPa": 18.6, "young_modulus_GPa": 50.8, "poisson_ratio": 0.37, "elastically_stable": true, "elastic_constants_GPa": {"C11": 87.8, "C12": 52.0, "C13": 45.6, "C22": 87.5, "C23": 45.8, "C33": 103, "C44": 15.6, "C55": 16.5, "C66": 17.7}, "density_g_per_cm3": 4.69, "hydrostatic_bulk_modulus_GPa": 62.7, "bulk_modulus_bounds_GPa": [62.7, 62.8], "shear_modulus_bounds_GPa": [18.2, 19.0], "universal_anisotropy_index": 0.2, "bulk_over_shear_modulus": 3.37, "young_moduli_along_x_y_z_GPa": [52.6, 52.2, 73.1], "linear_compressibilities_along_x_y_z_per_TPa": [5.6, 5.62, 4.73], "longitudinal_sound_speed_km_per_s": 4.32, "transverse_sound_speed_km_per_s": 1.99, "mean_sound_speed_km_per_s": 2.24, "debye_temperature_K": 233, "minimum_lattice_thermal_conductivity_W_per_m_K": 0.56}, "measured": ["Measured: density 4.726 g/cm³ (orthorhombic, X-ray density)."], "ground_state": {"method": "r²SCAN", "program": "dft", "energy_above_hull_meV_per_atom": 0, "magnetic_order": "none"}, "run_times": {"this_property": ["r²SCAN relaxation in a fixed cell for the elastic constants, 7 runs (16 atoms, 54 k-points): from 11 s (2 steps) to 83 s (5 steps) on 16 vCPUs, summing to 4.7 min."]}}